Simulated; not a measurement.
{"formula": "ZrSi", "space_group": "Pnma", "property": "a calculation that gave no result", "of": "relaxed structure and ground state", "method": {"name": "AM05", "program": "VASP 6.6.1", "in_general": "The crystal is relaxed with density functional theory in VASP, a plane-wave PAW code, using AM05, a GGA functional, with spin. DFT starts from a learned potential's guess (PET-MAD or PET-OMat) where that lies near the starting structure, and from the starting structure too where the guess goes far. A few collinear magnetic orders are tried wherever a moment survives, and the relaxation keeps the starting symmetry unless such an order lowers it. All this is at 0 K, for perfectly ordered crystals, without zero-point energy, spin–orbit coupling, a Hubbard U or long-range dispersion forces. VASP gives the energies, forces and stresses, and our own optimiser moves the atoms and the cell, with the stress corrected for the finite cutoff."}, "notes": ["Its times may leave out other runs that it had begun."], "structure": {"relaxed_in": null, "starting_structure": "a calculated one from the Materials Project", "before_relaxation": {"space_group": "Pnma", "cell": {"a": 7.007, "b": 3.793, "c": 5.317}, "sites": [["Zr", "4c", 0.1752, 0.25, 0.1246], ["Si", "4c", 0.0427, 0.25, 0.6369]]}}, "notes_on_the_results": {"notes": ["The electrons did not reach self-consistency."]}, "run_times": {"this_calculation": ["VASP, AM05 single point, with its SCF unconverged, 2 runs (8 atoms, 36 k-points, spin-polarised, light settings): 4.5 to 5.4 min each on 16 vCPUs.", "VASP, check of an input that wasn't run, unfinished: 1 s on 16 vCPUs (AMD EPYC).", "Together these used 2.6 vCPU-hours."]}}